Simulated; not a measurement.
{"formula": "Na3SbO(PO4)2", "space_group": "P2_12_12_1", "property": "Mössbauer parameters", "of": {"nucleus": "121Sb"}, "method": {"name": "r²SCAN", "program": "dft", "known_error": "In our tests its isomer shifts missed 16 measured ones by 0.5 mm/s on average, and its quadrupole couplings missed 83 measured ones of various elements, three of them Sb's, by 10% in the median."}, "notes": ["The parameters are for atoms at rest. Velocities are for the γ ray of 37.13 keV. The coupling is eQVzz, for the ground level's tabulated quadrupole moment Q of −543 mb (Stone, IAEA, INDC(NDS)-0833, 2021).", "The isomer shift is against InSb, from the density at the nucleus by a straight line that is fitted to the measured shifts of 16 sites. In our tests that line put InSb itself at +0.47 mm/s, and not at zero. How well it ranks similar crystals hasn't been tested.", "Spin–orbit coupling is left out, which can move the gradients at and beside Sb. In our tests it moved some heavy elements' by next to nothing, and Bi's in Bi₂Se₃ by over half.", "The remaining notes are on the crystal's structure and ground state.", "The gap in r²SCAN is typically 20 to 30% too narrow, by our tests."], "structure": {"cell": {"a": 6.991, "b": 9.287, "c": 12.363}, "sites": [["Na", "4a", 0.1243, 0.1073, 0.1549], ["Na", "4a", 0.1867, 0.2547, 0.7574], ["Na", "4a", 0.2436, 0.5852, 0.5142], ["Sb", "4a", 0.0238, 0.7464, 0.0038], ["P", "4a", 0.2251, 0.3745, 0.2979], ["P", "4a", 0.2342, 0.9695, 0.4209], ["O", "4a", 0.0448, 0.289, 0.3442], ["O", "4a", 0.0477, 0.0419, 0.4712], ["O", "4a", 0.0915, 0.696, 0.8531], ["O", "4a", 0.0951, 0.9533, 0.9855], ["O", "4a", 0.2068, 0.5303, 0.3304], ["O", "4a", 0.2226, 0.3045, 0.5558], ["O", "4a", 0.2393, 0.8155, 0.457], ["O", "4a", 0.2384, 0.3379, 0.1808], ["O", "4a", 0.2502, 0.0076, 0.8014]], "relaxed_in": "r²SCAN", "starting_structure": "a calculated one from the Materials Project"}, "values": {"sites": {"Sb": {"isomer_shift_mm_per_s": 8.76, "quadrupole_coupling_mm_per_s": 3.78, "Vzz_1e21_V_per_m2": -8.62, "asymmetry": 0.18, "Vzz_axis": "at 14° to its shortest bond (to O)"}}}, "ground_state": {"method": "r²SCAN", "program": "dft", "energy_above_hull_meV_per_atom": 0, "magnetic_order": "none"}, "notes_on_the_results": {"notes": ["By Löwdin's projections, Sb's valence shell holds 0.95 s and 1.73 p electrons, of which the p orbital along the axis of Vzz holds 0.58 electrons, and the two across it 0.57 each on average. These counts move charge from anions to cations, so they compare only between sites with like neighbours, and to about 0.03 electron. In our tests an imbalance of under 0.2 electron followed the gradient poorly. In a few test crystals an s electron was worth about −19 mm/s of shift, and a p electron +1."]}, "run_times": {"this_property": ["r²SCAN single point with electric field gradients (60 atoms, 48 k-points): 46 s on 16 vCPUs (AMD EPYC).", "r²SCAN single point (60 atoms, 48 k-points): 63 s on 16 vCPUs (AMD EPYC).", "Together these used 29 vCPU-minutes."]}}